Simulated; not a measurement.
{"formula": "SrIrGa3Al", "space_group": "Pmma", "property": "Mössbauer parameters", "of": {"nucleus": "193Ir"}, "method": {"name": "r²SCAN", "program": "dft", "known_error": "These runs use's own PAW data, which differ from the ground state's."}, "notes": ["Spin–orbit coupling is left out, which can move the gradients at and beside Ir. In our tests it moved some heavy elements' by next to nothing, and Bi's in Bi₂Se₃ by over half."], "values": {"sites": {"Ir": {"isomer_shift_mm_per_s": 0.47, "quadrupole_splitting_mm_per_s": 0.65, "Vzz_1e21_V_per_m2": 4.18, "asymmetry": 0.27, "Vzz_axis": "along c"}}}, "structure": {"cell": {"a": 7.876, "b": 4.073, "c": 7.289}, "sites": [["Sr", "2e", 0.25, 0, 0.3924], ["Ir", "2e", 0.25, 0, 0.8208], ["Ga", "2f", 0.25, 0.5, 0.0588], ["Ga", "4j", 0.0646, 0.5, 0.7126], ["Al", "2a", 0, 0, 0]], "relaxed_in": "r²SCAN", "starting_structure": "a calculated one from the Open Quantum Materials Database"}, "ground_state": {"method": "r²SCAN", "program": "dft", "energy_above_hull_meV_per_atom": 106, "magnetic_order": "none"}, "notes_on_the_results": {"notes": ["The parameters are for atoms at rest. Velocities are for the γ ray of 73 keV. The splitting has the sign of eQVzz, for the ground level's tabulated quadrupole moment Q of +751 mb (Stone, IAEA, INDC(NDS)-0833, 2021).", "By Löwdin's projections in the DFT code, Ir's d orbitals hold 8.14 electrons, and dxy + dx²−y² − (dxz + dyz)/2 − dz² is −0.07, with z along the axis of Vzz. These counts move charge from anions to cations, so they compare only between sites with like neighbours, and to about 0.03 electron. A positive imbalance makes Vzz more positive, but uneven p orbitals, which aren't counted, often outweigh it.", "The isomer shift is against Ir metal, from the density at the nucleus by a straight line that is fitted to the measured shifts of 7 sites. So few sites make the known error itself unsure, and five of them are complex ions, which we calculated in salts of our own choice."]}, "run_times": {"this_property": ["r²SCAN single point with electric field gradients (12 atoms, 792 k-points): 64 s on 4 vCPUs (Intel Xeon).", "r²SCAN single point with electric field gradients on a coarser k-mesh as a check (12 atoms, 360 k-points): 26 s on 4 vCPUs (Intel Xeon).", "r²SCAN single point (12 atoms, 360 k-points): 29 s on 4 vCPUs (AMD EPYC).", "Together these used 7.9 vCPU-minutes."]}}